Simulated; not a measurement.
{"formula": "ScNiSi", "space_group": "Pnma", "property": "relaxed structure and formation energy", "method": {"name": "r²SCAN", "program": "dft", "known_error": "On alloys and other crystals with few anions or none in our tests, it missed measured formation enthalpies by 0.05 eV per atom and volumes by 1.5% on average."}, "notes": ["A learned potential took the relaxation's first steps, and DFT finished it. No distortion of lower symmetry was looked for, except any that an order of spins or orbitals brings, so the crystal may be unstable against one.", "The hull is built from a list of measured and predicted phases of these elements, in the same method. Most of those were relaxed by a learned potential and then loosely by DFT, which in a few left the potential's cell as it was.", "In our tests the cohesive energies of 22 transition metals missed by 0.4 eV per atom on average, and a compound carries its elements' errors in proportion.", "The states at the Fermi level are averaged over about 0.1 eV.", "The formation energy is relative to hcp Sc (ferromagnetic in r²SCAN, unlike the real metal; the moments lower it by about 40 meV per atom), ferromagnetic fcc Ni and diamond Si."], "structure": {"cell": {"a": 6.413, "b": 3.987, "c": 6.909}, "sites": [["Sc", "4c", 0.0075, 0.25, 0.203], ["Ni", "4c", 0.3173, 0.25, 0.9211], ["Si", "4c", 0.199, 0.25, 0.5937]], "relaxed_in": "r²SCAN", "before_relaxation": {"source": "a calculated one from the Materials Project", "space_group": "Pnma", "cell": {"a": 6.422, "b": 3.993, "c": 6.907}, "sites": [["Sc", "4c", 0.0074, 0.25, 0.2026], ["Ni", "4c", 0.3178, 0.25, 0.9222], ["Si", "4c", 0.1987, 0.25, 0.594]]}}, "values": {"formation_energy_eV_per_atom": -0.909, "energy_above_hull_meV_per_atom": 0, "cohesive_energy_eV_per_atom": 5.36, "band_gap_eV": 0.0, "states_at_fermi_level_per_eV_per_atom": 0.43, "unenhanced_sommerfeld_coefficient_mJ_per_K2_per_mol_of_atoms": 1.02, "density_g_per_cm3": 4.95, "volume_Å3_per_atom": 14.72, "magnetic_order": "none", "dimensions_of_bonding": 3, "is_polar": false, "nearest_neighbours_Å": {"Ni–Si": 2.33, "Sc–Ni": 2.74}, "neighbours": {"Sc": "6 Ni at 2.74 to 3.01 Å, 6 Si at 2.78 to 2.97 Å and 4 Sc (2 at 3.27 and 2 at 3.44 Å)", "Ni": "4 Si (2 at 2.33, 1 at 2.39 and 1 at 2.45 Å) and 6 Sc at 2.74 to 3.01 Å", "Si": "4 Ni (2 at 2.33, 1 at 2.39 and 1 at 2.45 Å) and 6 Sc at 2.78 to 2.97 Å"}, "shortest_distances_of_other_pairs_Å": {"Ni–Ni": 3.26, "Si–Si": 3.49}, "lowest_mixture_of_other_formulas": [{"formula": "Sc3Ni2Si3", "space_group": "Cmcm", "share_of_atoms": 0.715, "formation_energy_eV_per_atom": -0.904, "structure_is_from": "the Materials Project"}, {"formula": "Sc6Ni16Si7", "space_group": "Fm-3m", "share_of_atoms": 0.236, "formation_energy_eV_per_atom": -0.767, "structure_is_from": "the Materials Project"}, {"formula": "Sc2Ni3Si", "space_group": "P6_3/mmc", "share_of_atoms": 0.049, "formation_energy_eV_per_atom": -0.735, "structure_is_by_analogy": true}], "energy_above_that_mixture_meV_per_atom": -45}, "measured": ["Measured at an unlisted temperature: a = 6.380 Å, b = 4.020 Å and c = 6.930 Å (Dopovidi Akademii Nauk Ukrains'koi RSR, Seriya A: Fiziko-Matematichni Ta Tekhnichni Nauki 38, 655, 1976; COD 1523283). The relaxed volume is 0.6% smaller. Only the cell is compared, since that entry's coordinates are uncertain.", "Measured: volume 14.81 Å³/atom (diffraction)."], "notes_on_the_results": {"notes": ["Learned potentials relaxed some other structures of this formula and put them higher, and DFT didn't calculate them. The nearest is in space group P-62m, and is estimated to lie about 70 meV per atom higher.", "The relaxed crystal is itself among the listed phases, one from the Materials Project, and the Materials Project or the COD lists a sample in its space group.", "No lower state came from starting with parallel or opposed spins."]}, "run_times": {"relaxation_and_ground_state": ["The learned potential PET-OMat, first guess at the structure, which DFT may not use (12 atoms): 7 s on 4 vCPUs (AMD EPYC).", "r²SCAN single point, 9 runs (12 atoms): from 8 s (200 k-points, light settings) to 95 s (200 k-points, spin-polarised, light settings) on 4 vCPUs, summing to 7.8 min.", "r²SCAN single point, 3 runs: from 6 s (12 atoms, 540 k-points) to 48 s (24 atoms, 90 k-points, spin-polarised, light settings) on 16 vCPUs (AMD EPYC), summing to 99 s.", "r²SCAN relaxation (12 atoms, 224 k-points, 6 steps): 69 s on 4 vCPUs (Intel Xeon 6975P-C).", "r²SCAN single point with band energies (12 atoms, 240 k-points, bands at 238 k-points): 44 s on 4 vCPUs (Intel Xeon 6975P-C).", "Together these used 66 vCPU-minutes."]}}